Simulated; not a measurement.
{"material": "amorphous Si₉₀Mg₁₀ oxide", "nominal_atomic_percent": {"Mg": 3.45, "O": 65.52, "Si": 31.03}, "how_its_cells_were_made": "The learned potential PET-MAD-S 1.6 cooled 6 melts of about 100 atoms (starting temperature 4200 to 4500 K) at 92 to 99 K/ps, with its pressure corrected to DFT's, to 45% of their starting temperature, and then to 300 K in a few ps. VASP, in r²SCAN+rVV10 without spin, then relaxed each glass's atoms and volume at 0 K. Springs kept the hot anions from pairing. So fast a quench leaves more disorder than a real glass has, and the composition may really crystallise or unmix.", "cell": "Number 5 of 6. One cell's values scatter about the glass's.", "atoms_in_the_cell": {"Mg": 3, "O": 65, "Si": 31}, "structure": {"method": "A learned potential's quench, last relaxed in r²SCAN+rVV10 by our DFT code.", "cubic_cell_side_angstrom": 11.16, "positions_angstrom": {"Mg": [[4.71, 8.67, 3.08], [4.09, 5.93, 3.04], [0.38, 4.79, 7.28]], "O": [[3.1, 7.69, 2.54], [9.51, 6.2, 0.92], [7.24, 8.77, 4.19], [4.25, 10.12, 10.26], [0.08, 4.27, 1.47], [1.34, 9.12, 1.07], [0.04, 0.19, 1.02], [6.49, 10.49, 0.28], [7.51, 0.16, 4.78], [2.58, 3.15, 5.66], [7.01, 6.13, 0.23], [5.0, 1.4, 9.68], [4.14, 1.34, 7.14], [1.98, 10.34, 7.98], [4.52, 5.66, 0.98], [4.93, 7.76, 5.12], [2.42, 6.97, 0.07], [8.73, 9.85, 7.91], [8.07, 10.53, 2.33], [3.5, 3.65, 8.02], [10.21, 2.25, 10.79], [4.41, 6.11, 7.15], [2.75, 8.19, 6.67], [2.2, 4.53, 3.01], [9.71, 9.05, 5.59], [5.9, 2.25, 4.9], [10.89, 3.94, 8.78], [3.91, 0.89, 0.93], [3.92, 5.57, 9.62], [11.02, 9.69, 3.21], [6.26, 2.77, 7.82], [2.44, 0.84, 9.98], [0.29, 7.42, 4.67], [10.09, 5.55, 3.42], [8.72, 2.46, 8.65], [2.45, 4.32, 0.35], [5.82, 3.09, 2.41], [7.51, 1.62, 1.02], [5.34, 8.1, 0.28], [1.78, 2.24, 1.77], [9.93, 5.63, 6.03], [6.53, 9.07, 9.26], [7.35, 6.59, 5.65], [1.92, 5.74, 7.74], [2.1, 11.01, 2.66], [5.77, 7.0, 2.61], [0.01, 0.26, 9.42], [0.68, 6.8, 1.99], [8.93, 7.32, 7.6], [3.01, 6.09, 4.92], [3.77, 1.74, 3.42], [4.26, 4.22, 4.17], [1.07, 9.77, 5.52], [7.96, 4.72, 7.41], [0.89, 4.82, 5.17], [8.12, 2.37, 3.49], [6.57, 8.92, 6.72], [0.09, 8.59, 7.63], [9.0, 11.02, 10.96], [5.52, 10.38, 3.16], [8.23, 2.4, 6.1], [1.59, 1.74, 7.66], [8.06, 4.16, 1.61], [6.44, 0.14, 7.83], [8.75, 4.44, 10.27]], "Si": [[7.39, 2.8, 2.11], [9.73, 3.3, 9.62], [2.53, 4.48, 4.67], [2.95, 2.46, 7.09], [7.46, 1.77, 4.84], [10.42, 0.64, 10.83], [1.62, 3.81, 1.65], [1.5, 9.18, 6.98], [11.07, 9.01, 4.68], [9.68, 8.73, 7.21], [7.09, 9.83, 7.94], [1.46, 0.51, 8.74], [8.47, 6.06, 6.69], [1.93, 7.67, 1.44], [3.71, 7.05, 6.04], [3.37, 5.27, 8.13], [7.79, 0.04, 0.88], [0.78, 10.31, 2.0], [7.8, 3.1, 7.5], [3.92, 0.53, 10.52], [6.56, 7.99, 5.42], [7.04, 10.29, 3.59], [5.67, 9.42, 10.58], [3.28, 5.62, 11.07], [8.32, 5.21, 0.42], [5.45, 1.4, 8.12], [10.91, 5.9, 4.74], [5.78, 6.74, 1.04], [10.67, 5.72, 1.91], [2.93, 1.16, 2.18], [4.93, 2.81, 3.74]]}}, "density": {"method": "The volume that VASP's r²SCAN+rVV10 gave after the learned potential's quench.", "known_error": "It was 4% from the measured density (root mean square) in 45 oxide glasses and dense films.", "g_per_cm3": 2.37}, "thermal_conductivity": {"method": "Calculated by the harmonic theory of Allen and Feldman, in r²SCAN+rVV10 without spin, by our plane-wave PAW DFT code. That relaxed the cell's atoms again at its volume, to 0.003 eV/Å, and found its force constants by perturbation theory, at 500 eV and Γ. They were interpolated to 4×4×4 wavevectors, with the long-ranged forces of the Born charges. A mode's diffusivity sums its couplings to the others by the heat flux, and we gave that sum's delta function a Gaussian's standard deviation of 1.5 meV, which is four spacings of the lower half of the modes. The modes have Bose–Einstein statistics, and the structure is frozen at every temperature. Anharmonicity, the long free paths of sound waves, any electrons' heat and a film's interfaces are left out.", "known_error": "It usually reads low, and it failed its check on films. For about 55 bulk oxide glasses at room temperature, it gave a median 0.8 of the measured value, and 0.65 to 1.1 for eight in ten. About a quarter of those were measured as diffusivities, which we multiplied by our own heat capacities. For 19 oxide and nitride films the median was 0.8 too, but that range was 0.5 to 1.6, and it predicted the changes between one laboratory's films no better than assuming none. In–Zn and In–Ga–Zn oxides read 0.45 to 0.75, and no oxide of Hf or Zr could be checked. Other temperatures are nearly unchecked, and the cold values can be much lower still, as Si₃N₄'s was at 100 K.", "at_300_k_w_per_m_k": 0.951, "along_x_y_and_z_at_300_k_w_per_m_k": [0.906, 1.02, 0.93], "by_temperature_w_per_m_k": {"100 K": 0.451, "150 K": 0.64, "200 K": 0.776, "250 K": 0.876, "300 K": 0.951, "400 K": 1.06, "500 K": 1.12, "600 K": 1.16}}, "dielectric_response": {"method": "Perturbation theory in r²SCAN+rVV10 by our DFT code, on a shifted 2×2×2 mesh, with the ions' part from the harmonic modes at Γ. One soft mode can dominate that part in a cell.", "known_error": "These weren't themselves checked against measurements. In 356 oxide cells both constants were a median 2% above those of a method in VASP, whose static constant erred by about 25% against measured oxides. That one was 1.6 to 1.8 times too high for five of nine films with much La or Zr, and only 0.4 to 0.6 of the four highest measured constants, those of Nb₂O₅, SrTa₂O₆, LaLuO₃ and a bismuth borate.", "electronic_dielectric_constant": 2.24, "static_dielectric_constant": 4.4, "mean_born_charges_e": {"Mg": 1.95, "O": -1.62, "Si": 3.22}}, "run_times": ["r²SCAN+rVV10 relaxation, perturbation theory with a field and Allen–Feldman sums in our DFT code (99 atoms): 389 s on 16 vCPUs (AMD EPYC)."]}